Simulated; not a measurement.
{"formula": "TiRh", "space_group": "P4/mmm", "property": "Bader charges", "method": {"name": "r²SCAN, with Bader's analysis of the density", "program": "our DFT code", "known_error": "In our tests on over 100 crystals, our DFT code's and VASP's mean charges of an element differed by 0.01 e in the median, and by about 0.3 e at most, in perchlorates, where our DFT code's match a calculation with all the electrons."}, "notes": ["A Bader charge is not an oxidation state: in a salt it's usually smaller, and in an alloy it also counts how the atoms share the space.", "Our own script averages the atoms' charges, and gives any maximum of the density on a bond between two like atoms of a non-metal or metalloid to those atoms.", "Electrons between the atoms, as in an electride, count as an atom's unless the density has a maximum there.", "The remaining notes are on the crystal's structure and ground state.", "A real form can lie above another if it is made at high pressure or temperature. DFT can also misrank two forms, as r²SCAN puts rutile above anatase, and hcp Co above bcc."], "caution": "The crystal's structure or ground state is in some doubt; see the notes after the results.", "values": {"mean_charges_e": {"Ti": 1.42, "Rh": -1.42}, "mean_basin_volumes_Å3": {"Ti": 9.6, "Rh": 19.8}}, "structure": {"cell": {"a": 2.945, "c": 3.395}, "sites": [["Ti", "1a", 0, 0, 0], ["Rh", "1d", 0.5, 0.5, 0.5]], "relaxed_in": "r²SCAN", "starting_structure": "a calculated one from the Materials Project"}, "ground_state": {"method": "r²SCAN", "program": "our DFT code", "energy_above_hull_meV_per_atom": 24, "magnetic_order": "antiferromagnetic", "kind_of_order_is_decided_in_this_method": false}, "notes_on_the_results": {"notes": ["The remaining notes are on the crystal's structure and ground state.", "The crystal lies 24 meV per atom above another structure of this formula, one built by analogy with a form of ZrRh, in space group Cmcm.", "The magnetic order is undecided, since the lowest states are too close to rank with confidence. DFT often gives a metal weak moments that the real one lacks, so this one's may not be real."]}, "run_times": {"this_property": ["Our DFT code, r²SCAN single point with Bader charges (4 atoms, 3,388 k-points, spin-polarised): 29 s on 4 vCPUs (AMD EPYC)."]}}